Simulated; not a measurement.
{"formula": "Rb3MgNi2F9", "space_group": "P-3m1", "property": "refractive index and optical absorption", "method": {"name": "r²SCAN+U by independent particles, moved to HSE06's gap, without excitons, local fields, phonons or spin–orbit coupling", "program": "dft", "known_error": "We have no test on magnets, and in our tests on 54 other crystals with direct gaps over 1.2 eV, it missed the refractive index measured below the gap by 3% on average."}, "notes": ["In a magnet one shift for all transitions is crude, and those within an ion's own shell, which colour many such crystals, are missing.", "The onsets share the error of HSE06's gap. In our tests on 44 magnetic insulators of 3d metals, HSE06 missed the measured gap, mostly an edge of absorption, by 0.7 eV on average, and was usually too wide.", "The remaining notes are on the crystal's structure and ground state.", "In our tests on five chlorides and bromides, the gap in r²SCAN with a U was up to 1.5 eV too narrow. We have tested no fluoride, whose gap may be several eV too narrow.", "r²SCAN+U can choose the wrong magnetic order, or give one to a crystal that really has none."], "structure": {"cell": {"a": 5.756, "c": 7.051}, "sites": [["Rb", "1a", 0, 0, 0], ["Rb", "2d", "1/3", "2/3", 0.3307], ["Mg", "1b", 0, 0, 0.5], ["Ni", "2d", "1/3", "2/3", 0.8305], ["F", "3e", 0.5, 0, 0], ["F", "6i", 0.1658, 0.8342, 0.665]], "relaxed_in": "r²SCAN+U (U = 2.4 eV on Ni)", "starting_structure": "a calculated one from the Alexandria database"}, "values": {"refractive_index_at_long_wavelengths": 1.52, "electronic_permittivity": 2.3, "refractive_index_at_589_nm": 1.53, "birefringence_at_long_wavelengths": 0.0, "birefringence_at_589_nm": 0.001, "abbe_number": 86, "onset_of_direct_absorption_at_1_per_μm_eV": 6.75, "onset_above_band_gap_eV": 0.35, "onset_of_direct_absorption_at_10_per_μm_eV": 6.93, "direct_absorption_at_589_nm_per_μm": 0, "efficiency_of_an_ideal_solar_cell_0.5_μm_thick_by_direct_absorption_percent": 0.0}, "ground_state": {"method": "r²SCAN+U", "program": "dft", "energy_above_hull_meV_per_atom": 1, "magnetic_order": "antiferromagnetic"}, "notes_on_the_results": {"notes": ["Every transition is moved up by 1.12 eV, which makes the least direct gap 6.40 eV, as in HSE06. That is also its band gap.", "The transition across r²SCAN+U's least direct gap, at L, is forbidden or nearly so: its Kane energy 2|p|²/m is under 0.01 eV. No transition at that point up to 3.0 eV higher has a mean Kane energy of 1 eV.", "Direct absorption that is under 1 per μm, but can still matter in a thick piece, begins at the least direct gap of 6.40 eV.", "The polarisations' onsets lie close together: their spread, from where one reaches 1 per μm to where all do, is 0.06 eV.", "Up to 13 eV, the mean ε₂, smoothed by 0.1 eV, has peaks of 1.4 at 7.0 eV, 0.42 at 8.0 eV, 1.2 at 9.3 eV and 0.93 at 11.2 eV."]}, "run_times": {"this_property": ["HSE06 single point with band energies (15 atoms, 36 k-points, bands at 3 k-points, spin-polarised): 66 s on 16 vCPUs (Intel Xeon).", "r²SCAN+U single point with independent-particle optics (15 atoms, 243 k-points, 123 bands, k·p interpolation between the k-points, spin-polarised): 39 s on 16 vCPUs (AMD EPYC).", "r²SCAN+U single point with independent-particle optics (15 atoms, 243 k-points, 1 k-point for the optics, 39 empty bands, spin-polarised): 45 s on 16 vCPUs (Intel Xeon).", "Together these used 40 vCPU-minutes."]}}